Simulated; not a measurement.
{"formula": "CsMgPuF6", "space_group": "Imma", "property": "relaxed structure and formation energy", "method": {"name": "r²SCAN", "program": "dft", "known_error": "On compounds of Pa to Cm in our tests, with or without rVV10, it missed over 50 measured formation enthalpies by 0.07 to 0.08 eV per atom and 147 volumes by 2.2% on average."}, "notes": ["The values with spin–orbit coupling rest on a further run, with no atom moved and the spins started along c. All the others leave it out. With Pa to Cm we haven't tested the coupling's effect on the formation energy against measurement, and it can differ much between functionals and between programs.", "The hull is built from a list of measured and predicted phases of these elements, in the same method. Most of those were relaxed by a learned potential and then loosely by DFT, which in a few left the potential's cell as it was.", "In our tests the cohesive energies of Th to Cm missed by up to 1 eV per atom.", "The density takes Pu's mass number as 244.", "A label such as F1 counts that element's sites, in the structure's order.", "The formation energy is relative to bcc Cs, hcp Mg, distorted δ-Pu (not its usual form, antiferromagnetic in r²SCAN, unlike the real metal) and F₂ molecules.", "Our list of phases has no other structure of this formula, so none was compared.", "A partly filled 5f shell has several states in r²SCAN, and a calculation can end in one that is up to 0.1 eV per atom above the lowest, with another gap and another ranking of the magnetic orders.", "The moments on plutonium are the spins alone, without the orbital moment, which opposes the spin and is usually as large or larger. The real moments on plutonium, and their order, may be quite different, or they may vanish. With five 5f electrons plutonium's real moment is about 1 μB at most, and with six it is zero, so a larger spin here doesn't mean a larger real moment.", "Plutonium has no stable isotope, so this crystal is radioactive.", "With spin–orbit coupling a gap in r²SCAN is usually too narrow, so it needn't be nearer the real one than the gap without.", "r²SCAN can choose the wrong magnetic order, or give one to a crystal that really has none."], "caution": "Some of these results are doubtful; see the notes after them.", "structure": {"cell": {"a": 7.446, "b": 7.967, "c": 10.242}, "sites": [["Cs", "4e", 0, 0.25, 0.5896], ["Mg", "4c", 0.25, 0.25, 0.25], ["Pu", "4a", 0, 0, 0], ["F", "4e", 0, 0.25, 0.1859], ["F", "4e", 0, 0.25, 0.8874], ["F", "16j", 0.2364, 0.0703, 0.3842]], "relaxed_in": "r²SCAN", "before_relaxation": {"source": "a calculated one from the Alexandria database", "space_group": "Imma", "cell": {"a": 7.602, "b": 8.072, "c": 10.455}, "sites": [["Cs", "4e", 0, 0.25, 0.5892], ["Mg", "4c", 0.25, 0.25, 0.25], ["Pu", "4a", 0, 0, 0], ["F", "4e", 0, 0.25, 0.2032], ["F", "4e", 0, 0.25, 0.8924], ["F", "16j", 0.2448, 0.0702, 0.3854]]}}, "values": {"formation_energy_eV_per_atom": -3.761, "energy_above_hull_meV_per_atom": 49, "cohesive_energy_eV_per_atom": 4.97, "band_gap_eV": 1.34, "gap_is_direct": false, "least_direct_gap_eV": 1.35, "density_g_per_cm3": 5.63, "volume_Å3_per_atom": 16.88, "magnetic_order": "ferromagnetic", "kind_of_order_is_decided_in_this_method": false, "net_moment_μB_per_formula_unit": 5.0, "formation_energy_with_spin_orbit_eV_per_atom": -3.746, "band_gap_with_spin_orbit_eV": 1.19, "dimensions_of_bonding": 3, "is_polar": false, "nearest_neighbours_Å": {"Mg–F": 1.97, "Pu–F": 2.3, "Cs–F": 3.05}, "neighbours": {"Cs": "9 F (1 at 3.05, 4 at 3.09 and 4 at 3.11 Å) [2 more F at 3.73 Å]", "Mg": "6 F (2 at 1.97 and 4 at 1.99 Å) [MgF₆ octahedron, angles 80 to 100°]", "Pu": "8 F (2 at 2.30, 4 at 2.36 and 2 at 2.76 Å)", "F1": "2 Mg at 1.97 Å (141° apart) and 2 Pu at 2.76 Å", "F2": "2 Pu at 2.30 Å (120° apart) and 1 Cs at 3.05 Å", "F3": "1 Mg at 1.99 Å, 1 Pu at 2.36 Å and 2 Cs at 3.09 and 3.11 Å"}, "shortest_distances_of_other_pairs_Å": {"Mg–Mg": 3.72, "Mg–Pu": 3.74, "Cs–Mg": 3.95, "Pu–Pu": 3.98}, "lowest_mixture_of_other_formulas": [{"formula": "Cs7Mg6F19", "space_group": "C2/m", "share_of_atoms": 0.508, "formation_energy_eV_per_atom": -3.472, "structure_is_by_analogy": true}, {"formula": "PuF3", "space_group": "P6_3cm", "share_of_atoms": 0.444, "formation_energy_eV_per_atom": -4.194, "structure_is_by_analogy": true}, {"formula": "MgF2", "space_group": "P4_2/mnm", "share_of_atoms": 0.048, "formation_energy_eV_per_atom": -3.835, "structure_is_from": "the Materials Project"}], "energy_above_that_mixture_meV_per_atom": 49}, "notes_on_the_results": {"notes": ["DFT reaches this structure both by itself and after a learned potential has taken the relaxation's first steps. No distortion of lower symmetry was looked for, except any that an order of spins or orbitals brings, so the crystal may be unstable against one.", "Through its 6 F, Mg shares edges with 4 Pu, and corners with 2 Mg (Mg–F–Mg 141°). Through its 8 F, Pu shares edges with 4 Mg and 2 Pu. That count leaves out Cs.", "The magnetic order is undecided, since the lowest states are too close to rank with confidence.", "The band gap is indirect, from the zone-boundary point k = (0, 0, 1) to a point near k = (0, 0.33, 0). Both edges of the gap belong to the majority spin. The least direct gap within one spin lies at the zone-boundary point k = (0, 0, 1). r²SCAN puts the filled 5f levels of plutonium too high and the empty ones too low, so the real gap may be much wider than r²SCAN's, as it was by 1.5 to 2 eV in our tests of three dioxides. Here k is in the reciprocal axes of the conventional cell."]}, "run_times": {"relaxation_and_ground_state": ["The learned potential PET-OMat, first guess at the structure, which DFT may not use (18 atoms): 13 s on 4 vCPUs (AMD EPYC).", "r²SCAN single point, 8 runs (spin-polarised): from 17 s (18 atoms, 3×3×3 k-mesh, light settings) to 1.7 min (36 atoms, 16 k-points, light settings) on 4 vCPUs, summing to 6.1 min.", "r²SCAN single point, 7 runs (spin-polarised): from 22 s (36 atoms, 16 k-points, light settings) to 3.1 min (72 atoms, 12 k-points, light settings) on 16 vCPUs (Intel Xeon), summing to 9.4 min.", "r²SCAN relaxation, 2 runs (18 atoms, 3×3×3 k-mesh, spin-polarised): 45 s (6 steps) and 3.8 min (14 steps) on 16 vCPUs (Intel Xeon).", "r²SCAN single point with band energies, 3 runs (18 atoms, spin-polarised): from 26 s (3×3×3 k-mesh, bands at 19 k-points) to 45 s (128 k-points, bands at 54 k-points) on 16 vCPUs (Intel Xeon), summing to 1.9 min.", "r²SCAN+SOC single point with band energies, 2 runs (18 atoms, 3×3×3 k-mesh): 2.6 min (bands at 19 k-points) and 14 min (with a search for the band edges over many further k-points) on 16 vCPUs (Intel Xeon).", "Together these used 9.2 vCPU-hours."]}}